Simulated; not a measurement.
{"formula": "Bi6SnSe10", "space_group": "R-3m", "property": "surface energy and band edges", "of": {"face": "(0 0 0 1)", "termination": "Se, with Bi at 1.55 Å, Se at 3.48 Å, Bi at 5.41 Å, Se at 6.96 Å, Se at 9.74 Å, Bi at 11.28 Å, Se at 13.23 Å and Sn at 14.99 Å beneath it as cut"}, "method": {"name": "r²SCAN+rVV10 on a slab, with HSE06 for the band edges that are marked so", "program": "dft", "known_error": "In our tests on ten faces, ionisation energies were on average 0.4 eV off in HSE06 and 0.8 in r²SCAN, and up to 1.1 and 1.7 too low (MgO), and seven faces' affinities 0.3 and 0.4 eV off on average, and up to 0.9 and 1.2; the surface energy is untested."}, "notes": ["Layers, chains or molecules can stay where the learned potential left them, with forces under the limit, so the outer atoms' moves are unsure.", "The cut breaks no bond between nearest neighbours.", "The slab is bare and stoichiometric. A learned potential (PET-OMat) chose its cut and starting positions, from which r²SCAN+rVV10 relaxed it, with its middle held. A reconstruction may have been missed.", "The remaining notes are on the crystal's structure and ground state.", "Without spin–orbit coupling, the gap in r²SCAN+rVV10 of a compound of Pb, Bi or Po can be far wider than the real one, as it is in PbTe and Bi₂Te₃.", "With spin–orbit coupling a gap in r²SCAN+rVV10 is usually too narrow, so it needn't be nearer the real one than the gap without."], "caution": "Some of these results are doubtful; see the notes after them.", "structure": {"cell": {"a": 4.154, "c": 98.286}, "sites": [["Bi", "6c", 0, 0, 0.2359], ["Bi", "6c", 0, 0, 0.2956], ["Bi", "6c", 0, 0, 0.4701], ["Sn", "3a", 0, 0, 0], ["Se", "6c", 0, 0, 0.0534], ["Se", "6c", 0, 0, 0.1171], ["Se", "6c", 0, 0, 0.1808], ["Se", "6c", 0, 0, 0.3512], ["Se", "6c", 0, 0, 0.415]], "relaxed_in": "r²SCAN+rVV10", "starting_structure": "a guess, made by putting other elements into another crystal's structure, and relaxing or resizing it with learned potentials", "slab": {"atoms": 34, "thickness_A": 65.5, "surface_cell": {"a": 4.15, "b": 4.15, "gamma": 120.0}}}, "values": {"surface_energy_J_per_m2": 0.15, "cleavage_energy_meV_per_A2": 19.3, "ionisation_energy_eV": 5.66, "electron_affinity_eV": 5.11, "ionisation_energy_hse06_eV": 5.78, "electron_affinity_hse06_eV": 5.04, "gap_at_face_eV": 0.56, "tensile_surface_stress_averaged_over_directions_N_per_m": 0.2, "outer_atoms_move_out_from_slab_middle_A": {"Se": 0.0}}, "ground_state": {"method": "r²SCAN+rVV10", "program": "dft", "energy_above_hull_meV_per_atom": 4, "magnetic_order": "none"}, "notes_on_the_results": {"notes": ["The values leave out spin–orbit coupling, which takes the crystal's gap from 0.56 to 0.00 eV, and can move both band edges. If it inverts the bands, the real face may have states that cross the gap."]}, "run_times": {"this_property": ["The learned potential PET-OMat, first guess at the structure, which DFT may not use (17 atoms): 10 s on 4 vCPUs (AMD EPYC).", "The learned potential PET-OMat, screening and relaxations of candidate slabs, 2 runs: 3.5 min (at most 173 atoms, 1 face) and 5.9 min (at most 128 atoms, 16 faces) on 16 vCPUs (Intel Xeon).", "r²SCAN+rVV10 relaxation in a fixed cell, 2 runs (36 k-points, cell with vacuum): 14 s (17 atoms, 4 steps) and 26 s (34 atoms, 2 steps) on 16 vCPUs (Intel Xeon).", "r²SCAN+rVV10 single point, 2 runs (17 atoms, cell with vacuum): 13 s (16 k-points) and 26 s (49 k-points) on 4 vCPUs (Intel Xeon).", "r²SCAN+rVV10 single point, 2 runs: 23 s (34 atoms, 49 k-points, cell with vacuum) and 29 s (17 atoms, 98 k-points) on 16 vCPUs (Intel Xeon).", "r²SCAN+rVV10 single point with band energies (34 atoms, 49 k-points, bands at 16 k-points, cell with vacuum): 45 s on 16 vCPUs (Intel Xeon).", "r²SCAN+rVV10 single point with band energies (17 atoms, 49 k-points, bands at 1 k-point): 24 s on 4 vCPUs (Intel Xeon).", "HSE06 single point with band energies (17 atoms, 49 k-points, bands at 3 k-points): 82 s on 32 vCPUs (Intel Xeon).", "HSE06 single point (17 atoms, 16 k-points, cell with vacuum): 60 s on 16 vCPUs (Intel Xeon).", "Together these used 4.2 vCPU-hours."]}}